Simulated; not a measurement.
{"material": "amorphous Be₀.₈Sr₀.₂O₁ on 4H-SiC", "family": "amorphous insulators on GaN and silicon carbide", "design": {"channel": "4H-SiC", "host": "Be", "guest": "Sr", "share": 0.2, "nitrogen": 0}, "what": "one periodic stack of amorphous Be₀.₈Sr₀.₂O₁ and 4H-SiC(0001), with two interfaces", "formula": "Be52Sr13C120H24O77Si120", "method": "Quenched from the melt with the learned potential PET-MAD, and partly relaxed in r²SCAN with the channel's inner planes held. The barriers use this stack's line-up, HSE06 edges for the channel, and dielectric-dependent PBE0 edges for the vibrating glass. The channel is two mirrored halves, whose backs are capped with hydrogen and face each other across a gap.", "check_against_measurements": {"summary": "Barriers for holes were compared with 18 photoemission values from three groups, mostly of simple oxides on GaN. A change of insulator within one group's values was 0.63 eV off, against 1.03 eV for predicting no change, but among the metal oxides alone it was hardly better than predicting no change. Barriers for electrons failed the same check (1.6 eV off, no better than no change), and oxynitrides, the interface's own dipole and the other properties are unchecked.", "properties": {"barrier for holes": {"bar": "missed, with an error in a change of 0.63 eV, where 0.5 was allowed and predicting no change gives 1.03", "least_change_taken_as_resolved": "0.65 eV"}}, "failed": {"barrier for electrons": "an error in a change of 1.63 eV, against a bar of 0.50 and 1.60 for predicting no change"}}, "known_limit": "Against 12 measured cases on GaN and SiC, ten of this method's conduction edges were within about 0.8 eV, as often high as low. MgO's was about 3 eV too low, and that of an oxide of Al and Ti 1.5 eV too high. So a change in the barrier for electrons between insulators was no better than predicting none.", "caveats": ["By our own rule, a cell is partly crystallised if its cations' strongest Bragg peak is over half a perfect crystal's. Glassy ones have 0.15 to 0.4 of it, and some lie between.", "The hybrid's gaps of these glasses can miss those of real films by about 2 eV either way. Silica's is 9.9 eV against a measured 8.9 (Afanas'ev and Stesmans, 2000), and MgO's barriers on GaN are 2.3 eV for holes and 0.1 for electrons, against a measured 1.2 and 2.8 (Supardan and colleagues, 2019)."], "quench_ps": 13.8, "partly_crystallised": false, "strongest_bragg_peak_of_the_cations": 0.102, "barriers_ev": {"electrons": 0.911, "holes": 3.138}, "r2scan_gap_at_one_k_point_ev": 2.836, "largest_force_left_ev_angstrom": 0.11, "structure_from_learned_potential": {"lattice_angstrom": [[9.228, 5.328, 0.0], [-9.228, 5.328, 0.0], [0.0, 0.0, 46.693]], "sites_fractional": [["Si", 0.9974, 0.5094, 0.5887], ["Si", 0.1691, 0.8364, 0.586], ["Si", 0.0049, 0.0004, 0.5875], ["Si", 0.1743, 0.343, 0.5907], ["Si", 0.3363, 0.6708, 0.5855], ["Si", 0.3322, 0.1644, 0.5885], ["Si", 0.5035, 0.5062, 0.5862], ["Si", 0.6697, 0.8341, 0.5849], ["Si", 0.5059, 0.9995, 0.588], ["Si", 0.6712, 0.3369, 0.5862], ["Si", 0.8302, 0.6668, 0.5859], ["Si", 0.8327, 0.1646, 0.5881], ["C", 0.1669, 0.6687, 0.5737], ["C", 0.3378, 0.0014, 0.5741], ["C", 0.1691, 0.1724, 0.575], ["C", 0.3347, 0.5018, 0.5732], ["C", 0.5032, 0.8355, 0.5724], ["C", 0.4997, 0.3341, 0.5749], ["C", 0.6679, 0.6684, 0.5718], ["C", 0.8383, 0.002, 0.5733], ["C", 0.6687, 0.168, 0.5737], ["C", 0.8343, 0.5033, 0.5724], ["C", 0.0005, 0.8331, 0.5733], ["C", 0.002, 0.3385, 0.5774], ["Si", 0.1661, 0.6667, 0.5331], ["Si", 0.3344, 0.0004, 0.5333], ["Si", 0.1672, 0.1685, 0.5339], ["Si", 0.3331, 0.4995, 0.533], ["Si", 0.5004, 0.8339, 0.5326], ["Si", 0.4993, 0.333, 0.5336], ["Si", 0.6667, 0.6668, 0.5322], ["Si", 0.8346, 0.0006, 0.533], ["Si", 0.6668, 0.1665, 0.5333], ["Si", 0.8339, 0.5006, 0.5326], ["Si", 0.9998, 0.8332, 0.5329], ["Si", 0.0006, 0.3344, 0.5345], ["C", 0.1667, 0.5, 0.5196], ["C", 0.3333, 0.8333, 0.5196], ["C", 0.1667, 1.0, 0.5196], ["C", 0.3333, 0.3333, 0.5196], ["C", 0.5, 0.6667, 0.5196], ["C", 0.5, 0.1667, 0.5196], ["C", 0.6667, 0.5, 0.5196], ["C", 0.8333, 0.8333, 0.5196], ["C", 0.6667, 1.0, 0.5196], ["C", 0.8333, 0.3333, 0.5196], ["C", 0.0, 0.6667, 0.5196], ["C", 0.0, 0.1667, 0.5196], ["Si", 0.1667, 0.5, 0.4791], ["Si", 0.3333, 0.8333, 0.4791], ["Si", 0.1667, 1.0, 0.4791], ["Si", 0.3333, 0.3333, 0.4791], ["Si", 0.5, 0.6667, 0.4791], ["Si", 0.5, 0.1667, 0.4791], ["Si", 0.6667, 0.5, 0.4791], ["Si", 0.8333, 0.8333, 0.4791], ["Si", 0.6667, 1.0, 0.4791], ["Si", 0.8333, 0.3333, 0.4791], ["Si", 0.0, 0.6667, 0.4791], ["Si", 0.0, 0.1667, 0.4791], ["C", 0.1667, 0.6667, 0.4655], ["C", 0.3333, 0.0, 0.4655], ["C", 0.1667, 0.1667, 0.4655], ["C", 0.3333, 0.5, 0.4655], ["C", 0.5, 0.8333, 0.4655], ["C", 0.5, 0.3333, 0.4655], ["C", 0.6667, 0.6667, 0.4655], ["C", 0.8333, 0.0, 0.4655], ["C", 0.6667, 0.1667, 0.4655], ["C", 0.8333, 0.5, 0.4655], ["C", 0.0, 0.8333, 0.4655], ["C", 0.0, 0.3333, 0.4655], ["Si", 0.1667, 0.6667, 0.4251], ["Si", 0.3333, 0.0, 0.4251], ["Si", 0.1667, 0.1667, 0.4251], ["Si", 0.3333, 0.5, 0.4251], ["Si", 0.5, 0.8333, 0.4251], ["Si", 0.5, 0.3333, 0.4251], ["Si", 0.6667, 0.6667, 0.4251], ["Si", 0.8333, 0.0, 0.4251], ["Si", 0.6667, 0.1667, 0.4251], ["Si", 0.8333, 0.5, 0.4251], ["Si", 0.0, 0.8333, 0.4251], ["Si", 0.0, 0.3333, 0.4251], ["C", 1.0, 0.5, 0.4118], ["C", 0.1667, 0.8333, 0.4118], ["C", 0.0, 0.0, 0.4118], ["C", 0.1667, 0.3333, 0.4118], ["C", 0.3333, 0.6667, 0.4118], ["C", 0.3333, 0.1667, 0.4118], ["C", 0.5, 0.5, 0.4118], ["C", 0.6667, 0.8333, 0.4118], ["C", 0.5, 1.0, 0.4118], ["C", 0.6667, 0.3333, 0.4118], ["C", 0.8333, 0.6667, 0.4118], ["C", 0.8333, 0.1667, 0.4118], ["Si", 1.0, 0.5, 0.3712], ["Si", 0.1667, 0.8333, 0.3712], ["Si", 0.0, 0.0, 0.3712], ["Si", 0.1667, 0.3333, 0.3712], ["Si", 0.3333, 0.6667, 0.3712], ["Si", 0.3333, 0.1667, 0.3712], ["Si", 0.5, 0.5, 0.3712], ["Si", 0.6667, 0.8333, 0.3712], ["Si", 0.5, 1.0, 0.3712], ["Si", 0.6667, 0.3333, 0.3712], ["Si", 0.8333, 0.6667, 0.3712], ["Si", 0.8333, 0.1667, 0.3712], ["C", 0.1667, 0.6667, 0.3577], ["C", 0.3333, 0.0, 0.3577], ["C", 0.1667, 0.1667, 0.3577], ["C", 0.3333, 0.5, 0.3577], ["C", 0.5, 0.8333, 0.3577], ["C", 0.5, 0.3333, 0.3577], ["C", 0.6667, 0.6667, 0.3577], ["C", 0.8333, 0.0, 0.3577], ["C", 0.6667, 0.1667, 0.3577], ["C", 0.8333, 0.5, 0.3577], ["C", 0.0, 0.8333, 0.3577], ["C", 0.0, 0.3333, 0.3577], ["H", 0.1667, 0.6667, 0.3348], ["H", 0.3333, 0.0, 0.3348], ["H", 0.1667, 0.1667, 0.3348], ["H", 0.3333, 0.5, 0.3348], ["H", 0.5, 0.8333, 0.3348], ["H", 0.5, 0.3333, 0.3348], ["H", 0.6667, 0.6667, 0.3348], ["H", 0.8333, 0.0, 0.3348], ["H", 0.6667, 0.1667, 0.3348], ["H", 0.8333, 0.5, 0.3348], ["H", 0.0, 0.8333, 0.3348], ["H", 0.0, 0.3333, 0.3348], ["Si", 0.0029, 0.5048, 0.9992], ["Si", 0.1695, 0.8421, 0.0011], ["Si", 0.9998, 0.0003, 0.9988], ["Si", 0.1592, 0.3315, 0.999], ["Si", 0.3313, 0.6687, 0.9989], ["Si", 0.3356, 0.1706, 0.9999], ["Si", 0.5019, 0.5004, 0.0011], ["Si", 0.6639, 0.8298, 0.9985], ["Si", 0.5004, 0.0069, 0.0], ["Si", 0.6659, 0.3365, 0.0015], ["Si", 0.8417, 0.6738, 0.9986], ["Si", 0.8303, 0.1714, 0.0014], ["C", 0.1675, 0.6715, 0.0133], ["C", 0.3361, 0.0057, 0.0142], ["C", 0.1666, 0.1686, 0.0123], ["C", 0.3313, 0.4999, 0.012], ["C", 0.4998, 0.8362, 0.012], ["C", 0.4993, 0.3348, 0.0145], ["C", 0.6696, 0.6681, 0.013], ["C", 0.8314, 0.0011, 0.0118], ["C", 0.6654, 0.1695, 0.0145], ["C", 0.8352, 0.5033, 0.0125], ["C", 0.0016, 0.8377, 0.0144], ["C", 0.9988, 0.3363, 0.014], ["Si", 0.1667, 0.6675, 0.0537], ["Si", 0.3338, 0.0011, 0.0542], ["Si", 0.1666, 0.1668, 0.0534], ["Si", 0.3325, 0.4997, 0.0534], ["Si", 0.4999, 0.8337, 0.0533], ["Si", 0.4996, 0.3334, 0.0545], ["Si", 0.6678, 0.6673, 0.0536], ["Si", 0.8329, 0.9996, 0.0533], ["Si", 0.6663, 0.1669, 0.0545], ["Si", 0.8341, 0.5011, 0.0535], ["Si", 0.0001, 0.834, 0.0541], ["Si", 0.0001, 0.3341, 0.0541], ["C", 0.1667, 0.5, 0.0673], ["C", 0.3333, 0.8333, 0.0673], ["C", 0.1667, 1.0, 0.0673], ["C", 0.3333, 0.3333, 0.0673], ["C", 0.5, 0.6667, 0.0673], ["C", 0.5, 0.1667, 0.0673], ["C", 0.6667, 0.5, 0.0673], ["C", 0.8333, 0.8333, 0.0673], ["C", 0.6667, 1.0, 0.0673], ["C", 0.8333, 0.3333, 0.0673], ["C", 0.0, 0.6667, 0.0673], ["C", 0.0, 0.1667, 0.0673], ["Si", 0.1667, 0.5, 0.1078], ["Si", 0.3333, 0.8333, 0.1078], ["Si", 0.1667, 1.0, 0.1078], ["Si", 0.3333, 0.3333, 0.1078], ["Si", 0.5, 0.6667, 0.1078], ["Si", 0.5, 0.1667, 0.1078], ["Si", 0.6667, 0.5, 0.1078], ["Si", 0.8333, 0.8333, 0.1078], ["Si", 0.6667, 1.0, 0.1078], ["Si", 0.8333, 0.3333, 0.1078], ["Si", 0.0, 0.6667, 0.1078], ["Si", 0.0, 0.1667, 0.1078], ["C", 0.1667, 0.6667, 0.1214], ["C", 0.3333, 0.0, 0.1214], ["C", 0.1667, 0.1667, 0.1214], ["C", 0.3333, 0.5, 0.1214], ["C", 0.5, 0.8333, 0.1214], ["C", 0.5, 0.3333, 0.1214], ["C", 0.6667, 0.6667, 0.1214], ["C", 0.8333, 0.0, 0.1214], ["C", 0.6667, 0.1667, 0.1214], ["C", 0.8333, 0.5, 0.1214], ["C", 0.0, 0.8333, 0.1214], ["C", 0.0, 0.3333, 0.1214], ["Si", 0.1667, 0.6667, 0.1618], ["Si", 0.3333, 0.0, 0.1618], ["Si", 0.1667, 0.1667, 0.1618], ["Si", 0.3333, 0.5, 0.1618], ["Si", 0.5, 0.8333, 0.1618], ["Si", 0.5, 0.3333, 0.1618], ["Si", 0.6667, 0.6667, 0.1618], ["Si", 0.8333, 0.0, 0.1618], ["Si", 0.6667, 0.1667, 0.1618], ["Si", 0.8333, 0.5, 0.1618], ["Si", 0.0, 0.8333, 0.1618], ["Si", 0.0, 0.3333, 0.1618], ["C", 1.0, 0.5, 0.1751], ["C", 0.1667, 0.8333, 0.1751], ["C", 0.0, 0.0, 0.1751], ["C", 0.1667, 0.3333, 0.1751], ["C", 0.3333, 0.6667, 0.1751], ["C", 0.3333, 0.1667, 0.1751], ["C", 0.5, 0.5, 0.1751], ["C", 0.6667, 0.8333, 0.1751], ["C", 0.5, 1.0, 0.1751], ["C", 0.6667, 0.3333, 0.1751], ["C", 0.8333, 0.6667, 0.1751], ["C", 0.8333, 0.1667, 0.1751], ["Si", 1.0, 0.5, 0.2157], ["Si", 0.1667, 0.8333, 0.2157], ["Si", 0.0, 0.0, 0.2157], ["Si", 0.1667, 0.3333, 0.2157], ["Si", 0.3333, 0.6667, 0.2157], ["Si", 0.3333, 0.1667, 0.2157], ["Si", 0.5, 0.5, 0.2157], ["Si", 0.6667, 0.8333, 0.2157], ["Si", 0.5, 1.0, 0.2157], ["Si", 0.6667, 0.3333, 0.2157], ["Si", 0.8333, 0.6667, 0.2157], ["Si", 0.8333, 0.1667, 0.2157], ["C", 0.1667, 0.6667, 0.2292], ["C", 0.3333, 0.0, 0.2292], ["C", 0.1667, 0.1667, 0.2292], ["C", 0.3333, 0.5, 0.2292], ["C", 0.5, 0.8333, 0.2292], ["C", 0.5, 0.3333, 0.2292], ["C", 0.6667, 0.6667, 0.2292], ["C", 0.8333, 0.0, 0.2292], ["C", 0.6667, 0.1667, 0.2292], ["C", 0.8333, 0.5, 0.2292], ["C", 0.0, 0.8333, 0.2292], ["C", 0.0, 0.3333, 0.2292], ["H", 0.1667, 0.6667, 0.2521], ["H", 0.3333, 0.0, 0.2521], ["H", 0.1667, 0.1667, 0.2521], ["H", 0.3333, 0.5, 0.2521], ["H", 0.5, 0.8333, 0.2521], ["H", 0.5, 0.3333, 0.2521], ["H", 0.6667, 0.6667, 0.2521], ["H", 0.8333, 0.0, 0.2521], ["H", 0.6667, 0.1667, 0.2521], ["H", 0.8333, 0.5, 0.2521], ["H", 0.0, 0.8333, 0.2521], ["H", 0.0, 0.3333, 0.2521], ["O", 0.5274, 0.9881, 0.6227], ["Be", 0.43, 0.2063, 0.7465], ["Be", 0.5238, 0.5006, 0.9003], ["Be", 0.363, 0.343, 0.7059], ["O", 0.3139, 0.0994, 0.7702], ["O", 0.1257, 0.3173, 0.964], ["O", 0.1324, 0.76, 0.8807], ["O", 0.5156, 0.3528, 0.9186], ["Be", 0.7998, 0.527, 0.805], ["Be", 0.0802, 0.694, 0.6386], ["O", 0.9814, 0.5442, 0.6234], ["O", 0.316, 0.9722, 0.9182], ["O", 0.5643, 0.514, 0.8654], ["O", 0.6015, 0.1225, 0.8471], ["Sr", 0.9423, 0.5651, 0.9154], ["Be", 0.6515, 0.0402, 0.6903], ["O", 0.3455, 0.8378, 0.8445], ["O", 0.67, 0.6929, 0.6678], ["O", 0.0208, 0.5096, 0.9644], ["Sr", 0.5778, 0.2328, 0.7959], ["O", 0.2383, 0.2688, 0.6782], ["O", 0.6499, 0.3246, 0.9662], ["Sr", 0.9684, 0.1122, 0.6574], ["O", 0.9469, 0.1454, 0.7635], ["Be", 0.7269, 0.2922, 0.8565], ["Sr", 0.0095, 0.4066, 0.7706], ["Be", 0.4355, 0.7476, 0.8508], ["O", 0.6027, 0.6485, 0.9173], ["O", 0.6463, 0.7996, 0.9636], ["Be", 0.3302, 0.011, 0.9504], ["O", 0.4772, 0.8114, 0.7567], ["O", 0.9512, 0.1888, 0.9181], ["Be", 0.2379, 0.1276, 0.6871], ["O", 0.8643, 0.7937, 0.7585], ["Be", 0.2931, 0.7, 0.7617], ["O", 0.6901, 0.0193, 0.7226], ["Be", 0.4809, 0.9699, 0.8308], ["O", 0.0008, 0.9889, 0.964], ["O", 0.161, 0.5331, 0.9174], ["O", 0.3451, 0.1806, 0.7135], ["O", 0.1963, 0.6163, 0.7309], ["Be", 0.8139, 0.1794, 0.9009], ["O", 0.5355, 0.3715, 0.7572], ["O", 0.3554, 0.1793, 0.9639], ["Sr", 0.9466, 0.5013, 0.6971], ["O", 0.3422, 0.4549, 0.8906], ["Be", 0.5163, 0.3431, 0.9521], ["Be", 0.2155, 0.5066, 0.7125], ["O", 0.2984, 0.8963, 0.7097], ["Sr", 0.1099, 0.7413, 0.8236], ["O", 0.8731, 0.6971, 0.9642], ["Be", 0.2275, 0.4063, 0.6633], ["O", 0.1652, 0.841, 0.6216], ["O", 0.3704, 0.5584, 0.6659], ["O", 0.7246, 0.4179, 0.8305], ["O", 0.5015, 0.031, 0.9647], ["Be", 0.6256, 0.3072, 0.9067], ["Be", 0.6665, 0.4626, 0.8574], ["Be", 0.5099, 0.5952, 0.6831], ["O", 0.1154, 0.713, 0.6697], ["O", 0.3824, 0.5895, 0.8371], ["Sr", 0.085, 0.0263, 0.7462], ["O", 0.3383, 0.6664, 0.6201], ["Be", 0.1705, 0.5499, 0.9494], ["Be", 0.6837, 0.1611, 0.7325], ["Sr", 0.5178, 0.2629, 0.6573], ["Be", 0.7013, 0.4574, 0.7512], ["Be", 0.6492, 0.0197, 0.8624], ["Be", 0.682, 0.2027, 0.9521], ["Be", 0.4336, 0.0514, 0.7121], ["Be", 0.372, 0.549, 0.6322], ["O", 0.5413, 0.086, 0.686], ["O", 0.8731, 0.2889, 0.8665], ["O", 0.3162, 0.137, 0.6232], ["Be", 0.7965, 0.5062, 0.6361], ["O", 0.8435, 0.2788, 0.7304], ["O", 0.8299, 0.9152, 0.804], ["O", 0.0263, 0.9935, 0.622], ["O", 0.5162, 0.4639, 0.6971], ["O", 0.9968, 0.14, 0.71], ["O", 0.8005, 0.6509, 0.6211], ["Be", 0.2568, 0.5498, 0.816], ["O", 0.8748, 0.6884, 0.8105], ["O", 0.5945, 0.8853, 0.8405], ["O", 0.2714, 0.5782, 0.7839], ["O", 0.8196, 0.1873, 0.9661], ["O", 0.7041, 0.0149, 0.8916], ["O", 0.6743, 0.8317, 0.6202], ["Be", 0.0196, 0.8513, 0.9527], ["Be", 0.1448, 0.8451, 0.69], ["Be", 0.9677, 0.2425, 0.9484], ["O", 0.2184, 0.8029, 0.7663], ["O", 0.6896, 0.0223, 0.7903], ["O", 0.1792, 0.8755, 0.9664], ["Be", 0.1681, 0.9923, 0.6356], ["Sr", 0.8238, 0.9013, 0.9186], ["O", 0.7535, 0.485, 0.6688], ["Be", 0.3204, 0.9623, 0.7758], ["O", 0.814, 0.1315, 0.6225], ["Sr", 0.3761, 0.8181, 0.6625], ["O", 0.3191, 0.6593, 0.964], ["O", 0.5323, 0.1313, 0.7409], ["Be", 0.5347, 0.9353, 0.779], ["O", 0.3744, 0.717, 0.8846], ["Sr", 0.4752, 0.5634, 0.7538], ["Sr", 0.217, 0.2353, 0.9231], ["O", 0.69, 0.3564, 0.6205], ["O", 0.7656, 0.5603, 0.7242], ["Sr", 0.4867, 0.8652, 0.9265], ["O", 0.0231, 0.8518, 0.9191], ["O", 0.4368, 0.971, 0.7979], ["Be", 0.8361, 0.0331, 0.7825], ["Be", 0.568, 0.8583, 0.729], ["Be", 0.8898, 0.1529, 0.7316], ["O", 0.5113, 0.5377, 0.6213], ["Be", 0.1865, 0.7795, 0.7319], ["O", 0.1642, 0.9868, 0.6712], ["Be", 0.423, 0.5135, 0.8607], ["O", 0.6908, 0.9617, 0.6676], ["O", 0.0921, 0.4856, 0.8273], ["O", 0.7046, 0.2292, 0.9197], ["Be", 0.1634, 0.8723, 0.9054], ["Be", 0.6722, 0.982, 0.6326], ["O", 0.2038, 0.3748, 0.6263], ["O", 0.1133, 0.4087, 0.6865], ["Be", 0.5911, 0.6429, 0.949], ["O", 0.8014, 0.4568, 0.7759], ["Be", 0.1313, 0.2865, 0.7036], ["Be", 0.8907, 0.7115, 0.7349], ["Be", 0.6989, 0.9233, 0.8153], ["Be", 0.673, 0.6833, 0.6339], ["Be", 0.8537, 0.7924, 0.7913], ["Be", 0.6868, 0.5333, 0.6929], ["O", 0.5494, 0.7452, 0.7065], ["O", 0.7123, 0.3936, 0.8809], ["O", 0.5156, 0.491, 0.9658], ["O", 0.0404, 0.777, 0.7197], ["Be", 0.6608, 0.8166, 0.6814], ["Be", 0.9945, 0.3861, 0.849], ["Be", 0.2784, 0.7796, 0.874], ["Be", 0.2861, 0.5609, 0.8982], ["O", 0.2669, 0.3991, 0.7249]]}, "structure_after_r2scan": {"lattice_angstrom": [[9.228, 5.328, 0.0], [-9.228, 5.328, 0.0], [0.0, 0.0, 46.693]], "sites_fractional": [["Si", 0.9952, 0.5057, 0.5885], ["Si", 0.1669, 0.8329, 0.5859], ["Si", 0.0032, 0.9976, 0.5872], ["Si", 0.1719, 0.3389, 0.5903], ["Si", 0.3343, 0.6676, 0.5855], ["Si", 0.3299, 0.1608, 0.5883], ["Si", 0.5014, 0.5031, 0.5858], ["Si", 0.6677, 0.8315, 0.5848], ["Si", 0.5036, 0.9967, 0.5878], ["Si", 0.6693, 0.3341, 0.586], ["Si", 0.8282, 0.6639, 0.5859], ["Si", 0.8306, 0.1616, 0.5882], ["C", 0.1654, 0.6659, 0.5737], ["C", 0.3357, 0.9985, 0.574], ["C", 0.1675, 0.1695, 0.5748], ["C", 0.3327, 0.4991, 0.5731], ["C", 0.5011, 0.8327, 0.5724], ["C", 0.4979, 0.3313, 0.5749], ["C", 0.6663, 0.6661, 0.5718], ["C", 0.8367, 0.9998, 0.5734], ["C", 0.6671, 0.1656, 0.5737], ["C", 0.8325, 0.5007, 0.5723], ["C", 0.9987, 0.8304, 0.5733], ["C", 0.0, 0.3355, 0.5775], ["Si", 0.1659, 0.6662, 0.5331], ["Si", 0.3342, 0.9998, 0.5333], ["Si", 0.1669, 0.168, 0.5338], ["Si", 0.3328, 0.499, 0.533], ["Si", 0.5001, 0.8334, 0.5326], ["Si", 0.4989, 0.3325, 0.5335], ["Si", 0.6666, 0.6665, 0.5322], ["Si", 0.8344, 0.0002, 0.5331], ["Si", 0.6666, 0.1661, 0.5333], ["Si", 0.8336, 0.5003, 0.5326], ["Si", 0.9993, 0.8325, 0.5329], ["Si", 0.0001, 0.3337, 0.5344], ["C", 0.1667, 0.5, 0.5196], ["C", 0.3333, 0.8333, 0.5196], ["C", 0.1667, 1.0, 0.5196], ["C", 0.3333, 0.3333, 0.5196], ["C", 0.5, 0.6667, 0.5196], ["C", 0.5, 0.1667, 0.5196], ["C", 0.6667, 0.5, 0.5196], ["C", 0.8333, 0.8333, 0.5196], ["C", 0.6667, 1.0, 0.5196], ["C", 0.8333, 0.3333, 0.5196], ["C", 0.0, 0.6667, 0.5196], ["C", 0.0, 0.1667, 0.5196], ["Si", 0.1667, 0.5, 0.4791], ["Si", 0.3333, 0.8333, 0.4791], ["Si", 0.1667, 1.0, 0.4791], ["Si", 0.3333, 0.3333, 0.4791], ["Si", 0.5, 0.6667, 0.4791], ["Si", 0.5, 0.1667, 0.4791], ["Si", 0.6667, 0.5, 0.4791], ["Si", 0.8333, 0.8333, 0.4791], ["Si", 0.6667, 1.0, 0.4791], ["Si", 0.8333, 0.3333, 0.4791], ["Si", 0.0, 0.6667, 0.4791], ["Si", 0.0, 0.1667, 0.4791], ["C", 0.1667, 0.6667, 0.4655], ["C", 0.3333, 0.0, 0.4655], ["C", 0.1667, 0.1667, 0.4655], ["C", 0.3333, 0.5, 0.4655], ["C", 0.5, 0.8333, 0.4655], ["C", 0.5, 0.3333, 0.4655], ["C", 0.6667, 0.6667, 0.4655], ["C", 0.8333, 0.0, 0.4655], ["C", 0.6667, 0.1667, 0.4655], ["C", 0.8333, 0.5, 0.4655], ["C", 0.0, 0.8333, 0.4655], ["C", 0.0, 0.3333, 0.4655], ["Si", 0.1667, 0.6667, 0.4251], ["Si", 0.3333, 0.0, 0.4251], ["Si", 0.1667, 0.1667, 0.4251], ["Si", 0.3333, 0.5, 0.4251], ["Si", 0.5, 0.8333, 0.4251], ["Si", 0.5, 0.3333, 0.4251], ["Si", 0.6667, 0.6667, 0.4251], ["Si", 0.8333, 0.0, 0.4251], ["Si", 0.6667, 0.1667, 0.4251], ["Si", 0.8333, 0.5, 0.4251], ["Si", 0.0, 0.8333, 0.4251], ["Si", 0.0, 0.3333, 0.4251], ["C", 1.0, 0.5, 0.4118], ["C", 0.1667, 0.8333, 0.4118], ["C", 0.0, 0.0, 0.4118], ["C", 0.1667, 0.3333, 0.4118], ["C", 0.3333, 0.6667, 0.4118], ["C", 0.3333, 0.1667, 0.4118], ["C", 0.5, 0.5, 0.4118], ["C", 0.6667, 0.8333, 0.4118], ["C", 0.5, 1.0, 0.4118], ["C", 0.6667, 0.3333, 0.4118], ["C", 0.8333, 0.6667, 0.4118], ["C", 0.8333, 0.1667, 0.4118], ["Si", 1.0, 0.5, 0.3712], ["Si", 0.1667, 0.8333, 0.3712], ["Si", 0.0, 0.0, 0.3712], ["Si", 0.1667, 0.3333, 0.3712], ["Si", 0.3333, 0.6667, 0.3712], ["Si", 0.3333, 0.1667, 0.3712], ["Si", 0.5, 0.5, 0.3712], ["Si", 0.6667, 0.8333, 0.3712], ["Si", 0.5, 1.0, 0.3712], ["Si", 0.6667, 0.3333, 0.3712], ["Si", 0.8333, 0.6667, 0.3712], ["Si", 0.8333, 0.1667, 0.3712], ["C", 0.1667, 0.6667, 0.3577], ["C", 0.3333, 0.0, 0.3577], ["C", 0.1667, 0.1667, 0.3577], ["C", 0.3333, 0.5, 0.3577], ["C", 0.5, 0.8333, 0.3577], ["C", 0.5, 0.3333, 0.3577], ["C", 0.6667, 0.6667, 0.3577], ["C", 0.8333, 0.0, 0.3577], ["C", 0.6667, 0.1667, 0.3577], ["C", 0.8333, 0.5, 0.3577], ["C", 0.0, 0.8333, 0.3577], ["C", 0.0, 0.3333, 0.3577], ["H", 0.1667, 0.6667, 0.3348], ["H", 0.3333, 0.0, 0.3348], ["H", 0.1667, 0.1667, 0.3348], ["H", 0.3333, 0.5, 0.3348], ["H", 0.5, 0.8333, 0.3348], ["H", 0.5, 0.3333, 0.3348], ["H", 0.6667, 0.6667, 0.3348], ["H", 0.8333, 0.0, 0.3348], ["H", 0.6667, 0.1667, 0.3348], ["H", 0.8333, 0.5, 0.3348], ["H", 0.0, 0.8333, 0.3348], ["H", 0.0, 0.3333, 0.3348], ["Si", 0.0015, 0.5016, 0.9996], ["Si", 0.1689, 0.8387, 0.0014], ["Si", 0.9995, 0.9977, 0.9989], ["Si", 0.1578, 0.3283, 0.9991], ["Si", 0.3298, 0.6651, 0.9989], ["Si", 0.3346, 0.1673, 0.0002], ["Si", 0.5006, 0.4971, 0.0011], ["Si", 0.6627, 0.8262, 0.9983], ["Si", 0.4999, 0.0037, 0.0004], ["Si", 0.6654, 0.3338, 0.0014], ["Si", 0.8408, 0.6705, 0.9987], ["Si", 0.8294, 0.1682, 0.0016], ["C", 0.1668, 0.6689, 0.0134], ["C", 0.3354, 0.0028, 0.0143], ["C", 0.1659, 0.1661, 0.0123], ["C", 0.3305, 0.4971, 0.012], ["C", 0.499, 0.8331, 0.0118], ["C", 0.4988, 0.3323, 0.0144], ["C", 0.6686, 0.6654, 0.0129], ["C", 0.8305, 0.998, 0.0116], ["C", 0.6648, 0.1671, 0.0146], ["C", 0.834, 0.5007, 0.0126], ["C", 0.001, 0.8351, 0.0144], ["C", 0.9978, 0.3336, 0.0141], ["Si", 0.1666, 0.667, 0.0537], ["Si", 0.3337, 0.0006, 0.0543], ["Si", 0.1665, 0.1664, 0.0534], ["Si", 0.3323, 0.4991, 0.0533], ["Si", 0.4997, 0.8331, 0.0532], ["Si", 0.4995, 0.3329, 0.0544], ["Si", 0.6676, 0.6667, 0.0536], ["Si", 0.8326, 0.9989, 0.0532], ["Si", 0.6662, 0.1666, 0.0545], ["Si", 0.8338, 0.5005, 0.0536], ["Si", 0.9999, 0.8335, 0.0541], ["Si", 0.9998, 0.3336, 0.0541], ["C", 0.1667, 0.5, 0.0673], ["C", 0.3333, 0.8333, 0.0673], ["C", 0.1667, 1.0, 0.0673], ["C", 0.3333, 0.3333, 0.0673], ["C", 0.5, 0.6667, 0.0673], ["C", 0.5, 0.1667, 0.0673], ["C", 0.6667, 0.5, 0.0673], ["C", 0.8333, 0.8333, 0.0673], ["C", 0.6667, 1.0, 0.0673], ["C", 0.8333, 0.3333, 0.0673], ["C", 0.0, 0.6667, 0.0673], ["C", 0.0, 0.1667, 0.0673], ["Si", 0.1667, 0.5, 0.1078], ["Si", 0.3333, 0.8333, 0.1078], ["Si", 0.1667, 1.0, 0.1078], ["Si", 0.3333, 0.3333, 0.1078], ["Si", 0.5, 0.6667, 0.1078], ["Si", 0.5, 0.1667, 0.1078], ["Si", 0.6667, 0.5, 0.1078], ["Si", 0.8333, 0.8333, 0.1078], ["Si", 0.6667, 1.0, 0.1078], ["Si", 0.8333, 0.3333, 0.1078], ["Si", 0.0, 0.6667, 0.1078], ["Si", 0.0, 0.1667, 0.1078], ["C", 0.1667, 0.6667, 0.1214], ["C", 0.3333, 0.0, 0.1214], ["C", 0.1667, 0.1667, 0.1214], ["C", 0.3333, 0.5, 0.1214], ["C", 0.5, 0.8333, 0.1214], ["C", 0.5, 0.3333, 0.1214], ["C", 0.6667, 0.6667, 0.1214], ["C", 0.8333, 0.0, 0.1214], ["C", 0.6667, 0.1667, 0.1214], ["C", 0.8333, 0.5, 0.1214], ["C", 0.0, 0.8333, 0.1214], ["C", 0.0, 0.3333, 0.1214], ["Si", 0.1667, 0.6667, 0.1618], ["Si", 0.3333, 0.0, 0.1618], ["Si", 0.1667, 0.1667, 0.1618], ["Si", 0.3333, 0.5, 0.1618], ["Si", 0.5, 0.8333, 0.1618], ["Si", 0.5, 0.3333, 0.1618], ["Si", 0.6667, 0.6667, 0.1618], ["Si", 0.8333, 0.0, 0.1618], ["Si", 0.6667, 0.1667, 0.1618], ["Si", 0.8333, 0.5, 0.1618], ["Si", 0.0, 0.8333, 0.1618], ["Si", 0.0, 0.3333, 0.1618], ["C", 1.0, 0.5, 0.1751], ["C", 0.1667, 0.8333, 0.1751], ["C", 0.0, 0.0, 0.1751], ["C", 0.1667, 0.3333, 0.1751], ["C", 0.3333, 0.6667, 0.1751], ["C", 0.3333, 0.1667, 0.1751], ["C", 0.5, 0.5, 0.1751], ["C", 0.6667, 0.8333, 0.1751], ["C", 0.5, 1.0, 0.1751], ["C", 0.6667, 0.3333, 0.1751], ["C", 0.8333, 0.6667, 0.1751], ["C", 0.8333, 0.1667, 0.1751], ["Si", 1.0, 0.5, 0.2157], ["Si", 0.1667, 0.8333, 0.2157], ["Si", 0.0, 0.0, 0.2157], ["Si", 0.1667, 0.3333, 0.2157], ["Si", 0.3333, 0.6667, 0.2157], ["Si", 0.3333, 0.1667, 0.2157], ["Si", 0.5, 0.5, 0.2157], ["Si", 0.6667, 0.8333, 0.2157], ["Si", 0.5, 1.0, 0.2157], ["Si", 0.6667, 0.3333, 0.2157], ["Si", 0.8333, 0.6667, 0.2157], ["Si", 0.8333, 0.1667, 0.2157], ["C", 0.1667, 0.6667, 0.2292], ["C", 0.3333, 0.0, 0.2292], ["C", 0.1667, 0.1667, 0.2292], ["C", 0.3333, 0.5, 0.2292], ["C", 0.5, 0.8333, 0.2292], ["C", 0.5, 0.3333, 0.2292], ["C", 0.6667, 0.6667, 0.2292], ["C", 0.8333, 0.0, 0.2292], ["C", 0.6667, 0.1667, 0.2292], ["C", 0.8333, 0.5, 0.2292], ["C", 0.0, 0.8333, 0.2292], ["C", 0.0, 0.3333, 0.2292], ["H", 0.1667, 0.6667, 0.2521], ["H", 0.3333, 0.0, 0.2521], ["H", 0.1667, 0.1667, 0.2521], ["H", 0.3333, 0.5, 0.2521], ["H", 0.5, 0.8333, 0.2521], ["H", 0.5, 0.3333, 0.2521], ["H", 0.6667, 0.6667, 0.2521], ["H", 0.8333, 0.0, 0.2521], ["H", 0.6667, 0.1667, 0.2521], ["H", 0.8333, 0.5, 0.2521], ["H", 0.0, 0.8333, 0.2521], ["H", 0.0, 0.3333, 0.2521], ["O", 0.5238, 0.9843, 0.6226], ["Be", 0.421, 0.1913, 0.7469], ["Be", 0.5214, 0.4851, 0.9011], ["Be", 0.3572, 0.331, 0.706], ["O", 0.3059, 0.0822, 0.7709], ["O", 0.1226, 0.3112, 0.9641], ["O", 0.1302, 0.7523, 0.8813], ["O", 0.5125, 0.3407, 0.9189], ["Be", 0.7892, 0.5057, 0.8055], ["Be", 0.0752, 0.6876, 0.6384], ["O", 0.9777, 0.5389, 0.6232], ["O", 0.3152, 0.9672, 0.9186], ["O", 0.5533, 0.4909, 0.8657], ["O", 0.5897, 0.1011, 0.8476], ["Sr", 0.9345, 0.5616, 0.9185], ["Be", 0.6416, 0.0275, 0.6906], ["O", 0.3365, 0.816, 0.8442], ["O", 0.6611, 0.6852, 0.6672], ["O", 0.0184, 0.5059, 0.9647], ["Sr", 0.563, 0.2146, 0.7967], ["O", 0.2327, 0.2564, 0.6782], ["O", 0.6488, 0.3192, 0.9661], ["Sr", 0.9598, 0.0999, 0.6571], ["O", 0.9384, 0.1261, 0.7637], ["Be", 0.7184, 0.2713, 0.8569], ["Sr", 0.0003, 0.3893, 0.7716], ["Be", 0.4282, 0.7292, 0.8516], ["O", 0.6069, 0.6354, 0.9172], ["O", 0.6439, 0.7927, 0.9632], ["Be", 0.3293, 0.0066, 0.9509], ["O", 0.4669, 0.7928, 0.7569], ["O", 0.9449, 0.1769, 0.9186], ["Be", 0.232, 0.1156, 0.6874], ["O", 0.8549, 0.7758, 0.7589], ["Be", 0.2831, 0.6823, 0.7622], ["O", 0.6769, 0.0022, 0.7226], ["Be", 0.4728, 0.9494, 0.8311], ["O", 0.0021, 0.9849, 0.964], ["O", 0.1533, 0.5238, 0.9177], ["O", 0.3367, 0.1682, 0.7141], ["O", 0.1873, 0.6003, 0.731], ["Be", 0.8034, 0.1602, 0.9023], ["O", 0.5245, 0.3561, 0.7577], ["O", 0.3542, 0.1736, 0.9642], ["Sr", 0.9422, 0.4894, 0.6966], ["O", 0.336, 0.4425, 0.8921], ["Be", 0.5137, 0.3353, 0.9525], ["Be", 0.208, 0.4924, 0.7123], ["O", 0.2908, 0.8833, 0.7101], ["Sr", 0.0957, 0.7236, 0.8264], ["O", 0.8727, 0.6925, 0.9642], ["Be", 0.2216, 0.3933, 0.6628], ["O", 0.1621, 0.8352, 0.6217], ["O", 0.3632, 0.5455, 0.6658], ["O", 0.7145, 0.3971, 0.8309], ["O", 0.5025, 0.028, 0.9649], ["Be", 0.6193, 0.2908, 0.9073], ["Be", 0.6579, 0.4419, 0.858], ["Be", 0.5041, 0.5832, 0.6827], ["O", 0.1102, 0.7027, 0.6697], ["O", 0.3733, 0.5704, 0.8381], ["Sr", 0.0775, 0.0082, 0.7461], ["O", 0.3348, 0.6596, 0.6201], ["Be", 0.1664, 0.5442, 0.9496], ["Be", 0.6764, 0.1457, 0.7329], ["Sr", 0.5126, 0.2536, 0.6563], ["Be", 0.6906, 0.4384, 0.7518], ["Be", 0.6431, 0.0021, 0.863], ["Be", 0.6734, 0.1896, 0.9529], ["Be", 0.4264, 0.0386, 0.7124], ["Be", 0.3662, 0.54, 0.6319], ["O", 0.5338, 0.0764, 0.6862], ["O", 0.8622, 0.2647, 0.8654], ["O", 0.3126, 0.131, 0.6231], ["Be", 0.7918, 0.5009, 0.636], ["O", 0.8373, 0.2623, 0.7307], ["O", 0.827, 0.899, 0.805], ["O", 0.0245, 0.9899, 0.6219], ["O", 0.5108, 0.4521, 0.6971], ["O", 0.9914, 0.126, 0.7102], ["O", 0.7967, 0.6459, 0.6212], ["Be", 0.2487, 0.5339, 0.8167], ["O", 0.8627, 0.6672, 0.8107], ["O", 0.5874, 0.8667, 0.8409], ["O", 0.2637, 0.5613, 0.7845], ["O", 0.8169, 0.182, 0.9663], ["O", 0.6973, 0.997, 0.8921], ["O", 0.672, 0.8284, 0.6201], ["Be", 0.0208, 0.8469, 0.9533], ["Be", 0.1387, 0.8331, 0.69], ["Be", 0.964, 0.2347, 0.9487], ["O", 0.2095, 0.7859, 0.7665], ["O", 0.6814, 0.9987, 0.7905], ["O", 0.1795, 0.871, 0.9666], ["Be", 0.1646, 0.9855, 0.6353], ["Sr", 0.8229, 0.8913, 0.9199], ["O", 0.7494, 0.4768, 0.6689], ["Be", 0.3116, 0.9437, 0.7764], ["O", 0.8105, 0.1268, 0.6227], ["Sr", 0.3705, 0.8093, 0.6615], ["O", 0.3159, 0.6542, 0.9639], ["O", 0.5254, 0.1193, 0.741], ["Be", 0.5262, 0.9149, 0.7795], ["O", 0.3709, 0.705, 0.8854], ["Sr", 0.4677, 0.5492, 0.7539], ["Sr", 0.2108, 0.2221, 0.9244], ["O", 0.6868, 0.3518, 0.6204], ["O", 0.7582, 0.5404, 0.7249], ["Sr", 0.4827, 0.8573, 0.9276], ["O", 0.0227, 0.8442, 0.9196], ["O", 0.4299, 0.9531, 0.7981], ["Be", 0.8289, 0.0125, 0.7828], ["Be", 0.5558, 0.8422, 0.729], ["Be", 0.887, 0.1404, 0.732], ["O", 0.5076, 0.5328, 0.621], ["Be", 0.1786, 0.7638, 0.7321], ["O", 0.1593, 0.9754, 0.6712], ["Be", 0.4138, 0.4954, 0.8621], ["O", 0.6818, 0.9518, 0.6676], ["O", 0.0841, 0.4695, 0.8278], ["O", 0.6931, 0.2081, 0.9201], ["Be", 0.163, 0.8657, 0.906], ["Be", 0.6677, 0.9771, 0.6325], ["O", 0.2011, 0.3675, 0.6261], ["O", 0.106, 0.3939, 0.6863], ["Be", 0.5917, 0.6349, 0.9488], ["O", 0.7882, 0.4345, 0.7765], ["Be", 0.1252, 0.273, 0.7034], ["Be", 0.8819, 0.6935, 0.7353], ["Be", 0.6934, 0.904, 0.8161], ["Be", 0.6679, 0.6776, 0.6335], ["Be", 0.8451, 0.7735, 0.7917], ["Be", 0.6797, 0.5141, 0.694], ["O", 0.5393, 0.7314, 0.7063], ["O", 0.7063, 0.3744, 0.8812], ["O", 0.5135, 0.4843, 0.9657], ["O", 0.0319, 0.7613, 0.7199], ["Be", 0.6519, 0.8066, 0.6814], ["Be", 0.9867, 0.3672, 0.8493], ["Be", 0.2744, 0.7665, 0.8746], ["Be", 0.2799, 0.5491, 0.8992], ["O", 0.2604, 0.3859, 0.7249]]}, "definitions": "The barrier for holes is the channel's valence edge less the insulator's, and that for electrons is the insulator's conduction edge less the channel's. By our own rule, the glass's valence edge passes over one filled level for every 20 anions, which in oxides usually puts it 0.2 to 0.7 eV under the highest, and with nitrogen can put it further. Its conduction edge passes over up to as many empty levels that are spread over fewer than ten atoms.", "run_times": ["r²SCAN and HSE06 on the channel's crystal (8 atoms): 8 s on 16 vCPUs (Intel Xeon).", "melt, quench and vibrations of the glass with PET-MAD, 6 runs (140 atoms): 1,829 to 1,855 s each on 4 vCPUs (Intel Xeon).", "r²SCAN relaxation of the glass in the DFT code, 6 runs (140 atoms): 88 to 543 s each on 16 vCPUs (AMD EPYC, Intel Xeon).", "levels of the glass in the DFT code, once with HSE06 and twice with dielectric-dependent PBE0, 6 runs (140 atoms): 239 to 446 s each on 16 vCPUs (AMD EPYC, Intel Xeon).", "melt and quench of the insulator on the channel with PET-MAD, 10 runs (310 atoms): 665 to 1,106 s each on 16 vCPUs (AMD EPYC, Intel Xeon).", "r²SCAN relaxation of the stack in the DFT code, 10 runs (406 atoms): 193 to 436 s each on 16 vCPUs (AMD EPYC, Intel Xeon)."]}